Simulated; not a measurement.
{"property": "adsorption energy", "adsorbate": "AlMeCl2", "adsorbate_name": "dichloro(methyl)aluminium", "adsorbate_formula": "CH3AlCl2", "surface": "bare NiSi(010), in the setting Pnma, whose b is the shortest axis", "series": ["Adsorption of the methylaluminium chlorides on bare NiSi(010), in the setting Pnma, whose b is the shortest axis, changing the number of Cl", "Adsorption of compounds of Al on bare NiSi(010), in the setting Pnma, whose b is the shortest axis, changing the ligands", "Adsorption of AlMeCl2 on bare silicides and aluminides, changing the compound"], "definition": "The energy of the slab with one adsorbate, less those of the relaxed clean slab and the free adsorbate, so that a negative one means binding. It has no zero-point, thermal or spin–orbit term.", "method": "Plane-wave PAW DFT, with a dipole correction and Gaussian smearing of 0.2 eV, extrapolated to none. r²SCAN+rVV10 relaxed the slabs at a cutoff of 570 eV with a shifted 2×2 mesh, and their energies are single points with a shifted 3×3 mesh. rev-vdW-DF2 and vdW-DF2 each relaxed the lowest structure and its references again, with no search of its own (so a looser form may be lower in it) and with the slab scaled to its own lattice, at 510 eV (570 for vdW-DF2). The free adsorbate is in a box, at Γ with 0.01 eV of smearing. The DFT code's cutoffs are the middle of a smooth edge, and its single points have its search for lower electronic states. The slab's runs have no spin.", "slab": "The slab was cut from the bulk crystal, with 5 atomic layers. The lowest 2 are held at the bulk's places. Its cell has 40 Ni and 40 Si, and one adsorbate on one side, which is 0.89 per nm².", "search": "The learned potential PET-MAD with D3 and another learned potential proposed poses from 240 starts and 48 further moves. DFT took a few steps in 13 trials, and went on to relax 7. The search was for the whole molecule, and didn't look for its reactions, whose products may lie much lower. Starts were put in contact, so a barrier may lie between the gas and a structure here.", "known_errors": "This sort of face wasn't checked against measurements. On others r²SCAN+rVV10 mostly bound small adsorbates too strongly, with mean errors of 23% for atoms, radicals and CO on bare metals, 31% for other molecules there and 41% on bare conducting compounds. Against the RPA on its own structures, on Cu, Ru, Mo and TiN, r²SCAN+rVV10 bound molecules more strongly by 0.42 eV on average (44%, in 38 cases), and atoms and radicals by 0.45 eV (12%, in 17). rev-vdW-DF2 did so by 21% and 13%. In 70 random cases, two searches that were at least as thorough as this one differed by over 0.05 eV in five (by up to 1.2 eV, or about 50%), and in a sixth only one of them found a minimum with the molecule whole. So a lower structure is missed in a few per cent or more. In 25 cases, 1.3 to 2 times the area moved the energy by 0.02 eV on average (1%), and 0.19 at most. On ten metallic faces two more held layers moved CO's and O's energies by 0.06 eV on average (2%), and by 0.13 at most.", "notes": ["This five-layer slab takes a (1×2) distortion of up to 0.5 Å, which is calculated and not a measured one, and an adsorbate can change it.", "The energies count from a single molecule, but its vapour can be largely dimers or larger clusters, from which it would bind less strongly.", "The energies here count from a higher, metastable form."], "doubts": ["Some of these results are doubtful; see the notes after them."], "adsorption_energy_eV": {"r²SCAN+rVV10": -2.12, "rev-vdW-DF2": -1.83, "vdW-DF2": -1.06}, "agreement": "The 3 functionals agree on the sign. They span 1.06 eV, or 50% of r²SCAN+rVV10's value.", "lower_product_from_another_start": {"about": "So in r²SCAN+rVV10 the whole adsorbate is at best metastable. The barrier to this wasn't calculated and may be high, and other products may lie lower.", "binding": "It is split into AlCl2 (bonded to the surface's Ni and Si) and CH3 (bonded to the surface's Si). Within the adsorbate 1 Al–C bond opened.", "energy_from_the_same_zero_eV": {"r²SCAN+rVV10": -2.49, "rev-vdW-DF2": null, "vdW-DF2": -1.47}, "why_null": {"rev-vdW-DF2": "In that functional the slab distorted far from the adsorbate, so its energy isn't that of binding alone."}}, "log10_of_the_desorption_rate_per_s": {"about": "Only an estimate, which takes the binding energy for the barrier. Its prefactor of 1e16 per second is assumed, and could be off by two or three powers of ten. Each 0.1 eV of error in the energy is about another, and r²SCAN+rVV10 mostly binds too strongly, so the true rate is probably higher, and may lie outside the range. A reaction may come first.", "150 °C": {"r²SCAN+rVV10": -9, "range_over_the_functionals": [-9, 3]}, "300 °C": {"r²SCAN+rVV10": -3, "range_over_the_functionals": [-3, 7]}}, "in_r²SCAN+rVV10": {"geometry": {"about": "A bond here is a distance within 0.4 Å of the sum of two covalent radii, or 0.3 Å with H.", "binding": "1 of its Cl is bonded to 1 Ni of the surface; 1 of its Cl is bonded to 1 Si of the surface; its Al is bonded to 1 Si of the surface.", "bonds_to_the_surface": {"adsorbate Cl (which had bonds to 1 Al) to surface Ni": {"ang": [2.38], "bond_index_ICOBI": [0.19]}, "adsorbate Cl (which had bonds to 1 Al) to surface Si": {"ang": [2.29], "bond_index_ICOBI": [0.54]}, "adsorbate Al (which had bonds to 1 C and 2 Cl) to surface Si": {"ang": [2.49], "bond_index_ICOBI": [0.8]}}, "height_of_its_lowest_Cl_over_the_outermost_Ni_and_Si_ang": 2.07, "its_most_changed_bonds_free_and_adsorbed_ang": {"Al–Cl": [[2.087, 2.329], [2.087, 2.232]], "Al–C": [[1.923, 1.939]], "C–H": [[1.09, 1.093], [1.093, 1.093], [1.092, 1.092]]}, "angles_free_and_adsorbed_deg": {"at its bonded Al": [[116.7, 121.2, 122.1], [93.4, 107.1, 112.6]]}, "largest_move_in_the_slab_but_for_H_ang": {"Si": 0.23}, "shortest_distance_to_its_periodic_images_ang": 7.21}, "parts_of_the_energy_eV": {"straining_the_slab": 0.2, "straining_the_adsorbate": 1.6, "joining_the_two_in_those_shapes": -3.92}, "rVV10's_term_within_the_whole_eV": -0.43, "bader_charges_e": {"net_on_the_adsorbate's_atoms": -0.06, "at_its_closest_bonds_before_and_after": {"surface Ni": [-0.53, -0.28], "adsorbate Cl (which had bonds to 1 Al)": [-0.83, -0.77], "adsorbate Al (which had bonds to 1 C and 2 Cl)": [2.39, 2.27], "surface Si": [0.28, 0.62]}}, "dipole_of_the_free_adsorbate_debye": 2.0, "work_function_clean_and_covered_eV": [4.81, 4.73], "d_band_centre_of_the_clean_site_from_the_fermi_level_eV": {"Ni": -1.97}, "other_relaxed_structures": [{"binding": "Its Al is bonded to 2 Ni of the surface; 1 of its Cl is bonded to 1 Ni of the surface; 1 of its Cl is bonded to 1 Si of the surface.", "closest_bonds": ["adsorbate Al (which had bonds to 1 C and 2 Cl) to surface Ni, 2.39 Å", "adsorbate Cl (which had bonds to 1 Al) to surface Ni, 2.35 Å"], "energy_from_the_same_zero_eV": -2.03}], "structure": {"about": "In Å, from the slab's nearest atom, with z along the outward normal.", "cell_ang": [[10.179, 0.0, 0.0], [0.0, 11.095, 0.0], [0.0, 0.0, 28.0]], "adsorbate": ["Al -1.85 1.47 2.32", "C -2.04 2.27 4.07", "H -1.52 3.23 4.12", "H -1.64 1.63 4.86", "H -3.09 2.46 4.29", "Cl 0.41 0.95 2.04", "Cl -2.48 -0.67 2.28"], "nearest_atoms_of_the_slab": ["Si 0.00 0.00 0.00", "Ni -1.73 -1.47 0.17", "Si -2.51 2.63 0.22", "Ni -4.22 -2.20 -0.12", "Si 2.54 2.78 -0.11", "Si -5.09 0.00 -0.05", "Ni 0.95 1.68 -1.45", "Ni -1.56 1.07 -1.40", "Si -3.13 -0.59 -1.43", "Si -2.43 -3.72 -0.04", "Ni 0.89 -2.17 -0.14", "Ni 0.82 4.16 -0.07"]}}, "as_the_other_functionals_relaxed_it": {"rev-vdW-DF2": {"lattice_longer_by_percent": 0.9, "binding": "1 of its Cl is bonded to 1 Ni of the surface; its Al is bonded to 1 Si of the surface; 1 of its Cl is bonded to 1 Si of the surface. Within the slab 4 Ni–Si bonds formed.", "bond_from_its_Cl_to_Ni_ang": 2.4, "clean_slab's_largest_move_from_r²SCAN+rVV10's_scaled_one_ang": 0.5}, "vdW-DF2": {"lattice_longer_by_percent": 4.0, "binding": "Its Al is bonded to 1 Si of the surface; 1 of its Cl is bonded to 1 Ni of the surface; 1 of its Cl is bonded to 1 Si of the surface.", "bond_from_its_Al_to_Si_ang": 2.51, "clean_slab's_largest_move_from_r²SCAN+rVV10's_scaled_one_ang": 0.5}}, "orbital_levels_from_the_vacuum_eV": {"about": "An empty level within 1.2 eV of the vacuum is left out.", "r²SCAN+rVV10": {"free_adsorbate": {"highest_filled": -7.84, "lowest_empty": -1.33}}}, "notes_on_the_results": {"doubts": ["In rev-vdW-DF2 an atom of the slab far from the adsorbate moved by 0.4 Å, so that value may depend on the size of the cell, and compare two forms of the slab."]}, "runs_below": "They are those on the slab with its adsorbate, and any that ran out of memory. The references' had like inputs, and are left out with their warnings. The first steps were stopped after six on purpose, which the DFT code can call a failure.", "run_times": ["relaxations with a learned potential, and not DFT (87 atoms): 30 s on one shared H100.", "search for poses with the learned potential PET-MAD-S 1.6.0 and D3 (87 atoms): 1,064 s on 16 vCPUs (AMD EPYC).", "r²SCAN+rVV10 first steps from several poses in the DFT code, 4 runs (87 atoms): 471 to 3,070 s each on 8 vCPUs (AMD EPYC, Intel Xeon).", "r²SCAN+rVV10 relaxation, 5 runs (87 atoms): 90 to 385 s each on 8 vCPUs (AMD EPYC, Intel Xeon).", "run in the DFT code that needed more memory: 2,168 s on 8 vCPUs (Intel Xeon).", "r²SCAN+rVV10 single point (87 atoms): 1,022 s on 16 vCPUs (Intel Xeon).", "r²SCAN+rVV10 single point, 2 runs (87 atoms): 377 to 600 s each on 8 vCPUs (AMD EPYC, Intel Xeon).", "rev-vdW-DF2 relaxation, 2 runs (87 atoms): 203 to 727 s each on 8 vCPUs (Intel Xeon).", "rev-vdW-DF2 single point, 2 runs (87 atoms): 100 to 125 s each on 8 vCPUs (AMD EPYC, Intel Xeon).", "vdW-DF2 relaxation, 2 runs (87 atoms): 689 to 693 s each on 8 vCPUs (Intel Xeon).", "vdW-DF2 single point, 2 runs (87 atoms): 149 to 315 s each on 8 vCPUs (Intel Xeon)."]}